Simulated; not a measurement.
{"formula": "Na2OsO4", "space_group": "P-62m", "property": "spin–orbit splittings at the band edges", "method": {"name": "r²SCAN with spin–orbit coupling", "program": "dft", "known_error": "In our tests on 11 semiconductors with no atom heavier than tellurium, r²SCAN's split-off energies were typically 5% under the measured ones (in Carrier and Wei, arXiv:cond-mat/0403409), while its gaps are usually too narrow, and its spin splittings have had only one test against measurement (Sakano et al., arXiv:1205.3005)."}, "notes": ["The bands, and so the gap, were made self-consistent with spin–orbit coupling, with no atom moved.", "Coordinates of k are in the reciprocal axes of the conventional cell.", "The remaining notes are on the crystal's structure and ground state.", "A real form can lie above another if it is made at high pressure or temperature. DFT can also misrank two forms, as r²SCAN puts rutile above anatase, and hcp Co above bcc."], "caution": "Some of these results are doubtful; see the notes after them.", "values": {"r²SCAN_gap_without_the_coupling_eV": 0.52, "r²SCAN_gap_with_the_coupling_eV": 0.52, "valence_top_at": "near k = (0, 0, 0.22)", "conduction_bottom_at": "near k = (0.5, 0, 0.42)", "valence_spin_splitting_meV": 47, "conduction_spin_splitting_meV": 35, "conduction_spin_splitting_coefficient_α_eV_Å": 0.1}, "structure": {"cell": {"a": 9.495, "c": 3.159}, "sites": [["Na", "1a", 0, 0, 0], ["Na", "2d", "1/3", "2/3", 0.5], ["Na", "3g", 0.3049, 0, 0.5], ["Os", "3f", 0.6703, 0, 0], ["O", "3g", 0.5425, 0, 0.5], ["O", "3g", 0.8064, 0, 0.5], ["O", "6j", 0.2159, 0.4325, 0]], "relaxed_in": "r²SCAN", "starting_structure": "a calculated one from the Materials Project"}, "ground_state": {"method": "r²SCAN", "program": "dft", "energy_above_hull_meV_per_atom": 10, "magnetic_order": "none"}, "notes_on_the_results": {"notes": ["r²SCAN's gap with the coupling, 0.52 eV, is well under HSE06's with spin–orbit coupling, 1.80, which can make the spin splittings many times too large.", "Without the coupling, neither edge is a threefold level that lies clear of the other bands, so no split-off energy is given.", "Spins at the valence edge: the band's two branches lie 47 meV apart. The edge is a valley away from the k-points at which time reversal makes them meet, so it has no linear coefficient.", "Spins at the conduction edge: the band's two branches lie 35 meV apart. The edge lies 0.166 Å⁻¹ from L, where time reversal makes them meet, and 9.8 meV lower than the band there. Near L they part by 2αk, with a linear coefficient α of 0.10 eV Å along [0 0 1], under 0.05 along [2 1 0], and next to nothing at right angles to both. The spins turn the opposite way to k as k goes round the point, in Dresselhaus's pattern. Their component along any one axis makes up at most 84% of their squared length, with each direction of k weighted by its splitting squared. The points that are equivalent to it, or nearly, have other axes, and over them all the share is 42%. Rashba's pattern makes up 14% of the spins' squared length, with the same weights.", "The remaining notes are on the crystal's structure and ground state.", "The crystal lies 10 meV per atom above another structure of this formula, one built by analogy with a form of Na₂UO₄, in space group Pba2.", "At its size, the gap in r²SCAN is typically 20 to 40% too narrow, by our tests, and can be under half the real one."]}, "run_times": {"this_property": ["r²SCAN+SOC single point with band energies (21 atoms, 81 k-points, with a search for the band edges over many further k-points): 39 s on 16 vCPUs (AMD EPYC)."]}}